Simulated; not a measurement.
{"property": "binding energies and charge levels of a defect pair", "host": "bulk 2H-MoS₂", "formula": "MoS2", "space_group": "P6_3/mmc", "defect": "Cl on a site of S next to an interstitial H", "symbol": "Cl_S–H_i", "method": "The defects' values and the gaps are calculated by DFT, and not measured. The main ones are the hybrid HSE06's, with r²SCAN's beside them where those were obtained. The program is the DFT code, a plane-wave PAW code, at 420 eV, with one mean-value k-point in each supercell. In every functional the cell is held at the measured lattice, and the host's sites and the distances between them are r²SCAN's. At each charge r²SCAN relaxed many starts in the small cell (sites, bonds made or broken, spins and random moves), and the best of those in the main cell. HSE06 then relaxed the best few at the charges that might be stable, with further starts where a carrier might settle on one atom. Charged cells have Kumagai and Oba's correction (Phys. Rev. B 89, 195205), by our own code, with the static permittivity. Band edges are the perfect crystal's in the same functional, a hybrid's from a coarse mesh plus r²SCAN's change to a fine one, and they aren't shifted to the measured gap. As a check of the size, r²SCAN's lowest structures were relaxed again in the large cell. There is no spin–orbit coupling, dispersion term or vibrational energy. Each run's spin is collinear and fixed. Open shells with no net spin were tried only on dangling bonds in a covalent crystal, or where some moments had turned over by themselves. Holes on separate anions were mostly tried only with parallel spins, so their net spin is undecided.", "known_error": "Against 60 measured levels of pairs, most of them in Si and none a deep one in an oxide, this method's HSE06 missed by 0.09 eV on average and by at most 0.42, so close levels or spins may be in the wrong order, and 14 of the 60 came out metastable or at or beyond a band's edge. Against 18 measured binding energies HSE06 missed by 0.21 eV on average and by at most 0.74, nearly always binding too strongly. Other functionals' values weren't checked against measurements. Levels in wide-gap oxides and nitrides are probably less sure, since they move with the share of exact exchange. The large cell moved about 95% of r²SCAN's levels and bindings by 0.09 eV or less, though it tends to move a layered host's further. Searching 61 defects again, with three times the random moves, found a lower state in HSE06 for 5 of them, by 0.2 to 0.5 eV, and at 7 of 183 stable charges.", "definitions": "The two parts are nearest neighbours of their kinds of site, and an interstitial lies beside its partner or on an atom beside it. A binding energy is the separate parts' energy less the pair's, so it's positive where they attract. At a fixed charge the parts share it in the cheapest way that their counted states allow, which may leave a hole (h⁺) or an electron (e⁻) to the crystal. At a given Fermi level each has its own stable charge, and electrons come and go at that level. A neutral defect is the lowest of its neutral state and its charged ones with their carriers given to the crystal, at the band's edge or self-trapped. Each charge has the lowest sites, shape and spin that were found for it, so a level may join states on unlike sites. Levels are thermodynamic. Stable charges, structures and unlabelled values are HSE06's. A level at or just beyond an edge is of a localised state, and may lie inside the real gap, above all where HSE06's is too narrow. Another functional's values are for the same charges, from its own valence band, and may lie outside its own gap. They're left out where no such state was obtained in it, or its lowest isn't counted. A state isn't counted if a carrier has over 30% of its weight spread on the far half of the atoms, so shallow, hydrogen-like levels are missing, and such a donor or acceptor shows as charged across the gap. Nor is one in which the host breaks down at an extreme charge, by joining its anions with more holes than the parts bring or by further atoms leaving their sites, though most that have a milder charge's shape do count, as do most pairs with v_O at +2. Such states weren't searched in full. A state's energy is its cell's less the perfect cell's, with its electrons exchanged at the valence band's top and no reservoir for its atoms. Its nearest atoms are in Å from its middle. An atom's moment is the spin in its share of the cell, which can be a neighbour's dangling bond's. A small v is a vacancy.", "notes_with_values_in_HSE06_unless_they_name_another_method": [], "band_gap_eV": {"HSE06": 1.44, "r2SCAN": 1.0}, "binding_energies": {"at_fixed_charge": [{"reaction": "Cl_S(+1) + H_i(+1) → Cl_S–H_i(+2)", "binding_eV": {"HSE06": -0.18, "r2SCAN": -0.19, "r2SCAN_in_the_large_cell": -0.28}}, {"reaction": "Cl_S(0) + H_i(0) → Cl_S–H_i(0)", "binding_eV": {"HSE06": 0.54, "r2SCAN": 0.48, "r2SCAN_in_the_large_cell": 0.49}}, {"reaction": "Cl_S(0) + H_i(-1) → Cl_S–H_i(-1)", "binding_eV": {"HSE06": 0.55, "r2SCAN": 0.44, "r2SCAN_in_the_large_cell": 0.44}}], "by_fermi_level_in_HSE06": [{"fermi_level": "the valence band's top", "reaction": "Cl_S(+1) + H_i(+1) → Cl_S–H_i(+2)", "binding_eV": {"HSE06": -0.18}}, {"fermi_level": "mid-gap", "reaction": "Cl_S(+1) + H_i(+1) + 2 e⁻ → Cl_S–H_i(0)", "binding_eV": {"HSE06": 0.14}}, {"fermi_level": "the conduction band's bottom", "reaction": "Cl_S(0) + H_i(-1) → Cl_S–H_i(-1)", "binding_eV": {"HSE06": 0.55}}], "between_neutral_defects_in_HSE06": {"binding_eV": {"HSE06": 0.54}, "with_their_carriers_in_the_crystal": []}}, "stable_charges_in_HSE06": [2, 0, -1], "charge_transition_levels": [{"transition": "(+2/0)", "above_valence_band_eV": {"HSE06": 0.56, "r2SCAN": 0.34, "r2SCAN_in_the_large_cell": 0.3}, "below_conduction_band_in_HSE06_eV": 0.88}, {"transition": "(0/-1)", "above_valence_band_eV": {"HSE06": 1.18, "r2SCAN": 0.89, "r2SCAN_in_the_large_cell": 0.88}, "below_conduction_band_in_HSE06_eV": 0.26}], "levels_of_metastable_charges_between": [{"transition": "(+2/+1)", "above_valence_band_eV": {"HSE06": 0.6, "r2SCAN": 0.33, "r2SCAN_in_the_large_cell": 0.25}, "below_conduction_band_in_HSE06_eV": 0.83}, {"transition": "(+1/0)", "above_valence_band_eV": {"HSE06": 0.51, "r2SCAN": 0.35, "r2SCAN_in_the_large_cell": 0.36}, "below_conduction_band_in_HSE06_eV": 0.92}], "parts_alone": {"Cl_S": {"stable_charges_in_HSE06": [1, 0], "charge_transition_levels": [{"transition": "(+1/0)", "above_valence_band_eV": {"HSE06": 0.89, "r2SCAN": 0.69, "r2SCAN_in_the_large_cell": 0.71}, "below_conduction_band_in_HSE06_eV": 0.55}]}, "H_i": {"stable_charges_in_HSE06": [1, 0, -1], "charge_transition_levels": [{"transition": "(+1/0)", "above_valence_band_eV": {"HSE06": 0.95, "r2SCAN": 0.66, "r2SCAN_in_the_large_cell": 0.66}, "below_conduction_band_in_HSE06_eV": 0.49}, {"transition": "(0/-1)", "above_valence_band_eV": {"HSE06": 1.19, "r2SCAN": 0.85, "r2SCAN_in_the_large_cell": 0.83}, "below_conduction_band_in_HSE06_eV": 0.25}]}}, "states": [{"method": "HSE06", "charge": 2, "stable_for_fermi_levels_eV": [0.0, 0.56], "net_spin_μB": 0, "structure": "One Cl lies on a 3-fold site of S, with 3 Mo at 2.44 to 2.45 Å, 1 H at 2.66 Å and 1 S at 3.10 Å. One H lies between the sites, with 1 S at 1.35 Å. Those two atoms are 2.66 Å apart.", "energy_eV": {"HSE06": -192.158}, "of_which_Kumagai_Oba_correction_eV": 0.474, "nearest_atoms": ["Cl 0.85 -0.50 0.90", "H -0.85 0.50 -0.90", "S -0.76 0.45 -2.25", "Mo 0.84 -2.35 2.49", "Mo 2.45 0.44 2.49", "Mo -0.76 0.44 2.50", "S -0.75 2.27 0.97", "S -2.35 -0.49 0.97", "S 0.84 -0.49 4.00", "S 2.43 -3.25 0.97", "S 4.03 -0.49 0.96", "S -0.75 -3.25 0.97", "S 2.44 2.27 0.96", "Mo -2.38 -0.51 -3.67", "Mo -0.75 2.32 -3.67", "S -3.94 0.44 -2.13", "S -2.34 3.20 -2.13"], "next_state_found": {"method": "HSE06", "higher_by_eV": {"HSE06": 0.25}, "net_spin_μB": 0, "structure": "One Cl lies on a 3-fold site of S, with 3 Mo at 2.44 to 2.45 Å and 1 S at 3.11 Å. One H lies between the sites, with 1 S at 1.36 Å. Those two atoms are 3.43 Å apart."}}, {"method": "HSE06", "charge": 1, "stable_for_fermi_levels_eV": null, "net_spin_μB": 1, "structure": "One Cl lies on a 3-fold site of S, with 3 Mo at 2.44 to 2.50 Å and 1 S at 3.13 Å. One H lies between the sites, with 1 S at 1.38 Å. Those two atoms are 4.21 Å apart. Its largest moments, in μB, are 0.72 on Mo and 0.10 on H.", "energy_eV": {"HSE06": -191.554}, "of_which_Kumagai_Oba_correction_eV": 0.149}, {"method": "HSE06", "charge": 0, "stable_for_fermi_levels_eV": [0.56, 1.18], "net_spin_μB": 0, "structure": "One Cl lies 0.74 Å from a 3-fold site of S, with 1 H at 1.88 Å, 2 Mo at 2.50 to 2.51 Å and 4 S at 2.84 to 3.12 Å. One H lies between the sites, with 1 Mo at 1.61 Å and 1 Cl at 1.88 Å. Those two atoms are 1.88 Å apart.", "energy_eV": {"HSE06": -191.041}, "of_which_Kumagai_Oba_correction_eV": 0, "nearest_atoms": ["Cl 0.00 -0.84 -0.42", "H 0.00 0.84 0.42", "Mo 0.00 1.78 1.73", "S 1.56 2.54 0.11", "S -1.57 2.54 0.11", "Mo -1.59 -1.22 1.48", "Mo 1.59 -1.22 1.48", "S 0.00 -0.25 2.97", "S 1.63 -3.12 0.04", "S -1.63 -3.12 0.04", "S -1.60 -1.18 -3.07", "S 1.60 -1.18 -3.07", "S -3.18 -0.24 0.02", "S 3.18 -0.24 0.02"], "next_state_found": {"method": "HSE06", "higher_by_eV": {"HSE06": 0.22}, "net_spin_μB": 0, "structure": "One Cl lies on a 3-fold site of S, with 3 Mo at 2.44 to 2.48 Å and 2 S at 3.12 to 3.14 Å. One H lies between the sites, with 1 S at 1.40 Å. Those two atoms are 4.45 Å apart."}}, {"method": "HSE06", "charge": -1, "stable_for_fermi_levels_eV": [1.18, 1.44], "net_spin_μB": 1, "structure": "One Cl lies 0.79 Å from a 3-fold site of S, with 1 H at 2.10 Å, 2 Mo at 2.50 to 3.18 Å and 5 S at 2.88 to 3.22 Å. One H lies between the sites, with 2 Mo at 1.79 to 1.82 Å and 1 Cl at 2.10 Å. Those two atoms are 2.10 Å apart. Its largest moments, in μB, are 0.57 on Mo, 0.49 on Mo and -0.21 on Mo.", "energy_eV": {"HSE06": -189.864}, "of_which_Kumagai_Oba_correction_eV": 0.119, "nearest_atoms": ["Cl 0.63 -0.39 -0.74", "H -0.63 0.39 0.74", "Mo 0.12 1.76 1.60", "Mo -1.44 -1.00 1.59", "S -1.39 2.62 -0.02", "S -2.95 -0.10 -0.02", "S 0.24 -0.14 3.00", "Mo 1.81 -1.05 1.37", "Mo -3.00 1.74 1.53", "S 1.83 -2.93 -0.09", "S 1.88 -1.07 -3.26", "S 3.45 -0.12 -0.08", "S -1.38 -2.80 -0.02", "S -1.32 -1.05 -3.20", "S 0.26 1.68 -3.20", "S 1.72 2.59 -0.01"], "next_state_found": {"method": "HSE06", "higher_by_eV": {"HSE06": 0.42}, "net_spin_μB": 1, "structure": "One Cl lies on a 3-fold site of S, with 3 Mo at 2.48 to 2.72 Å and 4 S at 3.08 to 3.20 Å. One H lies between the sites, with 1 S at 1.40 Å. Those two atoms are 3.56 Å apart. Its largest moments, in μB, are 0.72 on Mo, 0.16 on Mo, 0.11 on Mo and 0.10 on Cl."}}, {"method": "HSE06", "charge": -2, "stable_for_fermi_levels_eV": null, "net_spin_μB": 0, "structure": "One Cl lies 0.86 Å from a 3-fold site of S, with 1 H at 2.11 Å, 1 Mo at 2.54 Å and 7 S at 2.84 to 3.27 Å. One H lies between the sites, with 2 Mo at 1.82 to 1.84 Å and 1 Cl at 2.11 Å. Those two atoms are 2.11 Å apart.", "energy_eV": {"HSE06": -188.073}, "of_which_Kumagai_Oba_correction_eV": 0.512}], "search": {"charges_tried": [-4, -3, -2, -1, 0, 1, 2, 3, 4], "r2SCAN_relaxations_in_the_small_cell": 442, "r2SCAN_relaxations_in_the_main_cell": 51, "HSE06_relaxations": 18}, "host_crystal": {"lattice": "measured (Physical Review B 65, 0921051, 2002), with the atoms relaxed in r²SCAN", "primitive_cell_Å": ["3.1690 0.0000 0.0000", "-1.5845 2.7444 0.0000", "0.0000 0.0000 12.3240"], "atoms_Å": ["Mo 0.0000 1.8296 3.0810", "Mo 1.5845 0.9148 9.2430", "S 0.0000 1.8296 7.6898", "S 1.5845 0.9148 4.6342", "S 1.5845 0.9148 1.5278", "S 0.0000 1.8296 10.7962"], "static_permittivity_in_r2SCAN_xx_yy_zz": [14.9, 14.9, 6.0], "supercells": {"small": {"atoms": 72, "nearest_image_Å": 11}, "main": {"atoms": 120, "nearest_image_Å": 12.7, "matrix": [[4, 0, 0], [0, -1, -1], [3, 5, 0]], "k_point": [0.23, 0.27, 0.25]}, "large": {"atoms": 240, "nearest_image_Å": 17.6}}}, "run_times": ["search of many r²SCAN relaxations, four at a time, in the small cell, 13 runs (72 to 73 atoms): 785 to 3,001 s each on 16 vCPUs (AMD EPYC).", "r²SCAN relaxation, in the main cell, 52 runs: 58 to 496 s each on 8 vCPUs (AMD EPYC, Intel Xeon).", "HSE06 band edges, in the primitive cell (6 atoms): 14 s on 32 vCPUs (AMD EPYC).", "r²SCAN band edges, in the primitive cell, 2 runs (6 atoms): 10 s each on 32 vCPUs (AMD EPYC).", "HSE06 relaxation, in the main cell, 19 runs: 6 to 26 s each on one H100.", "r²SCAN relaxation, in the large cell: 50 s on 32 vCPUs (AMD EPYC).", "r²SCAN relaxation, in the large cell, 4 runs: 6 to 9 s each on one H100."]}